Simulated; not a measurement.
{"formula": "KBeScTe3", "space_group": "Cmcm", "property": "Bader charges", "method": {"name": "r²SCAN+rVV10, with Bader's analysis of the density", "program": "our DFT code", "known_error": "In our tests on over 100 crystals, our DFT code's and VASP's mean charges of an element differed by 0.01 e in the median, and by about 0.3 e at most, in perchlorates, where our DFT code's match a calculation with all the electrons."}, "notes": ["Sites are numbered by element in the order of the structure's list, and are given only where an element's atoms differ by 0.05 e or more.", "A Bader charge is not an oxidation state: in a salt it's usually smaller, and in an alloy it also counts how the atoms share the space.", "Our own script averages the atoms' charges, and gives any maximum of the density on a bond between two like atoms of a non-metal or metalloid to those atoms.", "The values leave out spin–orbit coupling.", "The remaining notes are on the crystal's structure and ground state.", "Without spin–orbit coupling, a narrow gap in r²SCAN+rVV10 of a compound of Sb, Te, Hg or Tl can be too wide as well as too narrow.", "With spin–orbit coupling a gap in r²SCAN+rVV10 is usually too narrow, so it needn't be nearer the real one than the gap without."], "structure": {"cell": {"a": 4.128, "b": 15.39, "c": 11.056}, "sites": [["K", "4c", 0, 0.2538, 0.25], ["Be", "4c", 0, 0.5367, 0.25], ["Sc", "4a", 0, 0, 0], ["Te", "4c", 0, 0.9381, 0.25], ["Te", "8f", 0, 0.3749, 0.565]], "relaxed_in": "r²SCAN+rVV10", "starting_structure": "a calculated one from the Open Quantum Materials Database"}, "values": {"mean_charges_e": {"K": 0.81, "Be": 1.53, "Sc": 1.71, "Te": -1.35}, "charges_of_unlike_sites_e": {"Te1": -1.4, "Te2": -1.32}, "mean_basin_volumes_Å3": {"K": 22.0, "Be": 3.3, "Sc": 11.6, "Te": 46.3}}, "ground_state": {"method": "r²SCAN+rVV10", "program": "our DFT code", "energy_above_hull_meV_per_atom": 23, "magnetic_order": "none"}, "run_times": {"this_property": ["Our DFT code, r²SCAN+rVV10 single point with Bader charges (12 atoms, 120 k-points): 20 s on 4 vCPUs (AMD EPYC)."]}}